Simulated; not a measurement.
{"formula": "LaPdGeSi2", "space_group": "I4mm", "property": "orbital make-up of the electronic states", "method": {"name": "r²SCAN, with Löwdin's projections of the states", "program": "our DFT code", "known_error": "In our tests on 61 crystals, our DFT code and VASP agreed within 0.05 eV on a centre and 1 point on a share nine times in ten, but another choice of orbitals often changes a share by 10 to 60% of itself, and typically moves a centre by 0.1 eV, or by 0.3 for an early metal's d and 0.7 for a metal's p."}, "notes": ["Our DFT code projects the states on free atoms' orbitals, made orthogonal by Löwdin's method, and our own script averages over energy, so counts and shares are approximate.", "A shell's centre is the mean energy of the middle 80% of its filled states, over all its element's atoms, and its marks are the means around their 10% and 90% points. Its count includes its share of the bonds, so a formally empty shell has one too.", "Energies are from the Fermi level, and states are counted down to −12 eV, or −17 for La 5d, Ge 4s, Ge 4p and Si 3p. A shell may have gaps between its marks, so its centre is a mean and needn't be a level. Weight in a distant band can pull a mark far out, and the centre too.", "Densities of states are of both spins, and are converged to about 5%, except beside narrow peaks and in dips. Those at the Fermi level are averaged over about 0.1 eV, so beside a steep edge they take in its tail.", "The rest of the states lies in shells that aren't named, such as most elements' outer s, or in no orbital, as between the atoms. Most metals' empty p shells aren't projected on, so their neighbours' counts and shares take in part of that weight.", "The d shell of La is wide enough to take in part of the neighbours' states, so its weight in the filled states and at the Fermi level can be too high.", "The f shell of La is empty in the free atom, so its count is mixed in from other states, and its weight in the filled states and at the Fermi level depends much on the projection."], "values": {"filled_shells": {"La 5d": {"electrons_per_atom": 2.1, "centre_eV": -3.4, "lower_mark_eV": -8.9, "upper_mark_eV": -0.8}, "La 4f": {"electrons_per_atom": 0.2, "centre_eV": -1.79, "lower_mark_eV": -5.8, "upper_mark_eV": -0.2}, "Pd 4d": {"electrons_per_atom": 9.2, "centre_eV": -4.57, "lower_mark_eV": -6.1, "upper_mark_eV": -2.7}, "Ge 4s": {"electrons_per_atom": 1.3, "centre_eV": -9.04, "lower_mark_eV": -11.6, "upper_mark_eV": -4.0}, "Ge 4p": {"electrons_per_atom": 2.8, "centre_eV": -3.82, "lower_mark_eV": -8.4, "upper_mark_eV": -1.0}, "Si 3p": {"electrons_per_atom": 2.6, "centre_eV": -3.83, "lower_mark_eV": -8.2, "upper_mark_eV": -1.0}}, "states_at_the_fermi_level_per_eV_per_atom": 0.23, "mean_states_per_eV_per_atom_in_ranges_from_the_fermi_level": {"−1.5 to 0 eV": 0.32, "−0.3 to 0 eV": 0.29, "0 to 0.3 eV": 0.2, "0 to 1.5 eV": 0.45}, "shares_at_the_fermi_level_percent": {"Si 3p": 31, "La 5d": 17, "Ge 4p": 16, "Pd 4d": 9, "La 4f": 8, "Ge 4s": 2, "the rest": 16}, "states_at_the_fermi_level_per_eV_per_atom_of_its_element": {"La 5d": 0.19, "La 4f": 0.093, "Pd 4d": 0.1, "Ge 4s": 0.018, "Ge 4p": 0.19, "Si 3p": 0.18}}, "structure": {"cell": {"a": 4.405, "c": 9.837}, "sites": [["La", "2a", 0, 0, 0], ["Pd", "2a", 0, 0, 0.3426], ["Ge", "2a", 0, 0, 0.599], ["Si", "4b", 0, 0.5, 0.2398]], "relaxed_in": "r²SCAN", "starting_structure": "a calculated one from the Open Quantum Materials Database"}, "ground_state": {"method": "r²SCAN", "program": "our DFT code", "energy_above_hull_meV_per_atom": 37, "magnetic_order": "none"}, "notes_on_the_results": {"notes": ["Within 1.5 eV of the Fermi level the density of states, per eV and atom and averaged over about 0.1 eV, is highest (0.92) at the upper end of that range. Within 1.5 eV of the Fermi level it is lowest (0.19) at +0.20 eV."]}, "run_times": {"this_property": ["Our DFT code, r²SCAN single point with density of states (5 atoms, 9×9×9 k-mesh, 16×16×16 k-mesh for the density of states): 51 s on 4 vCPUs (AMD EPYC)."]}}